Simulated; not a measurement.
{"formula": "SrLa2Mn6Ge6", "space_group": "I4/mmm", "property": "Bader charges", "method": {"name": "r²SCAN, with Bader's analysis of the density", "program": "our DFT code", "known_error": "In our tests on over 100 crystals, our DFT code's and VASP's mean charges of an element differed by 0.01 e in the median, and by about 0.3 e at most, in perchlorates, where our DFT code's match a calculation with all the electrons."}, "notes": ["A Bader charge is not an oxidation state: in a salt it's usually smaller, and in an alloy it also counts how the atoms share the space.", "Our own script averages the atoms' charges, and gives any maximum of the density on a bond between two like atoms of a non-metal or metalloid to those atoms.", "Electrons between the atoms, as in an electride, count as an atom's unless the density has a maximum there.", "The remaining notes are on the crystal's structure and ground state.", "r²SCAN can give a metal moments that are too large, or that the real one lacks, and can choose the wrong order.", "r²SCAN's large moments on Mn made several metals' volumes over 5% too large in our tests."], "structure": {"cell": {"a": 4.264, "c": 32.855}, "sites": [["Sr", "2a", 0, 0, 0], ["La", "4e", 0, 0, 0.3329], ["Mn", "4d", 0, 0.5, 0.25], ["Mn", "8g", 0, 0.5, 0.0857], ["Ge", "4e", 0, 0, 0.1286], ["Ge", "4e", 0, 0, 0.2073], ["Ge", "4e", 0, 0, 0.4574]], "relaxed_in": "r²SCAN", "starting_structure": "a calculated one, made by putting other elements into a structure from the Materials Project or the Crystallography Open Database and relaxing it with the learned potential PET-OMat"}, "values": {"mean_charges_e": {"Sr": 1.4, "La": 1.49, "Mn": 0.45, "Ge": -1.18}, "mean_basin_volumes_Å3": {"Sr": 18.8, "La": 22.3, "Mn": 14.9, "Ge": 24.3}}, "ground_state": {"method": "r²SCAN", "program": "our DFT code", "energy_above_hull_meV_per_atom": 4, "magnetic_order": "antiferromagnetic"}, "run_times": {"this_property": ["Our DFT code, r²SCAN single point with Bader charges (30 atoms, 144 k-points, spin-polarised): 63 s on 16 vCPUs (AMD EPYC)."]}}